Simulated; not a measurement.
{"material": "amorphous Hf₇₆Y₁₈La₆ oxide", "nominal_atomic_percent": {"Hf": 26.39, "La": 2.08, "O": 65.28, "Y": 6.25}, "how_its_cells_were_made": "The learned potential PET-MAD-S 1.6 cooled 6 melts of about 98 atoms (starting temperature 4300 to 4500 K) at 94 to 300 K/ps, with its pressure corrected to DFT's, to 45% of their starting temperature, and then to 300 K in a few ps. VASP, in r²SCAN+rVV10 without spin, then relaxed each glass's atoms and volume at 0 K. Springs kept the hot anions from pairing. So fast a quench leaves more disorder than a real glass has, and the composition may really crystallise or unmix.", "cell": "Number 6 of 6. One cell's values scatter about the glass's.", "atoms_in_the_cell": {"Hf": 26, "La": 2, "O": 64, "Y": 6}, "structure": {"method": "A learned potential's quench, last relaxed in r²SCAN+rVV10 by our DFT code.", "cubic_cell_side_angstrom": 10.825, "positions_angstrom": {"Hf": [[7.03, 6.64, 2.94], [2.96, 7.65, 3.48], [10.74, 0.2, 6.68], [2.72, 2.76, 0.72], [9.66, 2.73, 2.6], [2.83, 0.01, 9.67], [5.58, 1.23, 0.51], [10.8, 3.25, 6.43], [8.45, 10.62, 9.55], [2.44, 6.19, 6.38], [2.92, 6.33, 0.48], [8.39, 5.43, 5.63], [2.62, 9.49, 6.59], [10.68, 2.74, 10.07], [6.87, 2.56, 4.13], [1.08, 4.6, 3.8], [5.33, 9.0, 1.56], [4.72, 5.33, 8.9], [8.92, 8.3, 1.14], [8.3, 6.36, 8.68], [5.4, 8.48, 9.3], [10.48, 5.68, 0.7], [5.55, 10.79, 6.58], [8.24, 8.81, 6.92], [7.21, 4.45, 0.63], [5.5, 7.07, 5.7]], "La": [[3.59, 2.95, 6.71], [7.38, 2.7, 7.9]], "O": [[9.5, 7.0, 10.17], [1.54, 1.6, 10.1], [1.37, 6.69, 4.56], [6.65, 2.74, 10.56], [7.78, 3.48, 5.52], [3.54, 8.03, 5.5], [5.8, 5.42, 1.78], [4.72, 2.57, 1.82], [10.43, 1.65, 1.19], [1.08, 4.03, 0.41], [3.59, 7.98, 1.54], [9.48, 1.74, 6.62], [7.34, 6.82, 6.73], [9.24, 9.79, 5.45], [1.72, 9.1, 3.09], [1.79, 4.29, 5.72], [10.26, 4.94, 5.29], [3.77, 0.09, 5.53], [9.64, 7.39, 7.46], [4.61, 10.0, 10.64], [7.25, 10.63, 7.82], [10.55, 7.4, 1.85], [9.21, 4.16, 10.8], [8.63, 7.04, 4.25], [2.49, 0.89, 1.65], [6.49, 5.55, 4.56], [5.53, 4.16, 7.57], [9.76, 9.87, 8.06], [3.75, 4.56, 10.7], [9.8, 9.6, 10.69], [4.2, 9.81, 8.06], [7.26, 8.62, 2.42], [2.58, 5.83, 2.5], [1.2, 6.62, 10.49], [10.4, 4.71, 2.5], [7.13, 10.75, 0.18], [8.67, 4.72, 7.59], [5.18, 7.66, 3.49], [2.5, 3.32, 2.89], [7.7, 3.66, 2.52], [6.73, 5.49, 9.71], [3.99, 5.65, 5.17], [6.56, 0.82, 5.09], [8.36, 1.39, 3.34], [0.08, 2.75, 4.12], [4.09, 7.11, 9.92], [8.29, 6.23, 1.4], [1.83, 7.76, 7.49], [6.34, 8.03, 0.21], [1.73, 9.52, 10.57], [9.64, 9.65, 2.6], [0.98, 9.75, 5.52], [5.4, 0.05, 2.41], [0.24, 3.6, 8.36], [1.55, 10.45, 8.06], [1.3, 1.72, 6.46], [4.85, 2.82, 4.52], [4.98, 7.05, 7.67], [6.44, 8.99, 5.73], [5.27, 1.6, 7.54], [7.41, 8.34, 8.8], [9.12, 1.6, 9.41], [4.0, 1.69, 10.2], [3.01, 5.0, 7.9]], "Y": [[0.68, 10.43, 1.45], [7.78, 10.23, 3.85], [10.61, 8.3, 4.12], [4.4, 4.53, 3.2], [0.37, 8.32, 9.11], [3.69, 1.16, 3.43]]}}, "density": {"method": "The volume that VASP's r²SCAN+rVV10 gave after the learned potential's quench.", "known_error": "It was 4% from the measured density (root mean square) in 45 oxide glasses and dense films.", "g_per_cm3": 8.48}, "thermal_conductivity": {"method": "Calculated by the harmonic theory of Allen and Feldman, in r²SCAN+rVV10 without spin, by our plane-wave PAW DFT code. That relaxed the cell's atoms again at its volume, to 0.003 eV/Å, and found its force constants by perturbation theory, at 500 eV and Γ. They were interpolated to 4×4×4 wavevectors, with the long-ranged forces of the Born charges. A mode's diffusivity sums its couplings to the others by the heat flux, and we gave that sum's delta function a Gaussian's standard deviation of 1.1 meV, which is four spacings of the lower half of the modes. The modes have Bose–Einstein statistics, and the structure is frozen at every temperature. Anharmonicity, the long free paths of sound waves, any electrons' heat and a film's interfaces are left out.", "known_error": "It usually reads low, and it failed its check on films. For about 55 bulk oxide glasses at room temperature, it gave a median 0.8 of the measured value, and 0.65 to 1.1 for eight in ten. About a quarter of those were measured as diffusivities, which we multiplied by our own heat capacities. For 19 oxide and nitride films the median was 0.8 too, but that range was 0.5 to 1.6, and it predicted the changes between one laboratory's films no better than assuming none. In–Zn and In–Ga–Zn oxides read 0.45 to 0.75, and no oxide of Hf or Zr could be checked. Other temperatures are nearly unchecked, and the cold values can be much lower still, as Si₃N₄'s was at 100 K.", "at_300_k_w_per_m_k": 0.803, "along_x_y_and_z_at_300_k_w_per_m_k": [0.804, 0.815, 0.788], "by_temperature_w_per_m_k": {"100 K": 0.404, "150 K": 0.551, "200 K": 0.663, "250 K": 0.745, "300 K": 0.803, "400 K": 0.875, "500 K": 0.914, "600 K": 0.938}}, "dielectric_response": {"method": "Perturbation theory in r²SCAN+rVV10 by our DFT code, on a shifted 2×2×2 mesh, with the ions' part from the harmonic modes at Γ. One soft mode can dominate that part in a cell.", "known_error": "These weren't themselves checked against measurements. In 356 oxide cells both constants were a median 2% above those of a method in VASP, whose static constant erred by about 25% against measured oxides. That one was 1.6 to 1.8 times too high for five of nine films with much La or Zr, and only 0.4 to 0.6 of the four highest measured constants, those of Nb₂O₅, SrTa₂O₆, LaLuO₃ and a bismuth borate.", "electronic_dielectric_constant": 4.25, "static_dielectric_constant": 18.5, "mean_born_charges_e": {"Hf": 4.83, "La": 4.32, "O": -2.47, "Y": 3.95}}, "notes_on_the_results": {"remarks": ["1 of the 6 melts showed Bragg peaks at first, and ended amorphous only when cooled again, faster."]}, "run_times": ["r²SCAN+rVV10 relaxation, perturbation theory with a field and Allen–Feldman sums in our DFT code (98 atoms): 846 s on 16 vCPUs (AMD EPYC)."]}